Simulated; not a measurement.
{"formula": "Zr12TiIn3", "space_group": "P4/mmm", "property": "orbital make-up of the electronic states", "method": {"name": "r²SCAN, with Löwdin's projections of the states", "program": "our DFT code", "known_error": "In our tests on 61 crystals, our DFT code and VASP agreed within 0.05 eV on a centre and 1 point on a share nine times in ten, but another choice of orbitals often changes a share by 10 to 60% of itself, and typically moves a centre by 0.1 eV, or by 0.3 for an early metal's d and 0.7 for a metal's p."}, "notes": ["Our DFT code projects the states on free atoms' orbitals, made orthogonal by Löwdin's method, and our own script averages over energy, so counts and shares are approximate.", "A shell's centre is the mean energy of the middle 80% of its filled states, over all its element's atoms, and its marks are the means around their 10% and 90% points. Its count includes its share of the bonds, so a formally empty shell has one too.", "Energies are from the Fermi level, and states are counted down to −17 eV. A shell may have gaps between its marks, so its centre is a mean and needn't be a level. Weight in a distant band can pull a mark far out, and the centre too.", "Densities of states are of both spins, and are converged to about 5%, except beside narrow peaks and in dips. Those at the Fermi level are averaged over about 0.1 eV, so beside a steep edge they take in its tail.", "The rest of the states lies in shells that aren't named, such as most elements' outer s, or in no orbital, as between the atoms. Most metals' empty p shells aren't projected on, so their neighbours' counts and shares take in part of that weight.", "These states are calculated without spin–orbit coupling, which would split In 5p."], "structure": {"cell": {"a": 4.46, "c": 17.895}, "sites": [["Zr", "1a", 0, 0, 0], ["Zr", "1b", 0, 0, 0.5], ["Zr", "2g", 0, 0, 0.2519], ["Zr", "4i", 0, 0.5, 0.1221], ["Zr", "4i", 0, 0.5, 0.3752], ["Ti", "1c", 0.5, 0.5, 0], ["In", "1d", 0.5, 0.5, 0.5], ["In", "2h", 0.5, 0.5, 0.2494]], "relaxed_in": "r²SCAN", "starting_structure": "a calculated one from the Alexandria database"}, "values": {"filled_shells": {"Zr 4d": {"electrons_per_atom": 3.1, "centre_eV": -1.42, "lower_mark_eV": -3.2, "upper_mark_eV": -0.3}, "Ti 3d": {"electrons_per_atom": 2.7, "centre_eV": -1.14, "lower_mark_eV": -2.3, "upper_mark_eV": -0.2}, "In 5s": {"electrons_per_atom": 1.1, "centre_eV": -6.29, "lower_mark_eV": -7.1, "upper_mark_eV": -4.4}, "In 5p": {"electrons_per_atom": 2.5, "centre_eV": -2.33, "lower_mark_eV": -3.8, "upper_mark_eV": -0.9}}, "states_at_the_fermi_level_per_eV_per_atom": 0.92, "mean_states_per_eV_per_atom_in_ranges_from_the_fermi_level": {"−1.5 to 0 eV": 1.08, "−0.3 to 0 eV": 0.99, "0 to 0.3 eV": 0.96, "0 to 1.5 eV": 1.08}, "shares_at_the_fermi_level_percent": {"Zr 4d": 75, "Ti 3d": 8, "In 5p": 6, "In 5s": 1, "the rest": 11}, "states_at_the_fermi_level_per_eV_per_atom_of_its_element": {"Zr 4d": 0.92, "Ti 3d": 1.14, "In 5s": 0.028, "In 5p": 0.28}}, "ground_state": {"method": "r²SCAN", "program": "our DFT code", "energy_above_hull_meV_per_atom": 24, "magnetic_order": "none"}, "notes_on_the_results": {"notes": ["Within 1.5 eV of the Fermi level the density of states, per eV and atom and averaged over about 0.1 eV, is highest (1.47) at +0.60 eV. Within 1.5 eV of the Fermi level it is lowest (0.74) at the upper end of that range."]}, "run_times": {"this_property": ["Our DFT code, r²SCAN single point with density of states (16 atoms, 192 k-points, 900-point k-mesh for the density of states): 22 s on 16 vCPUs (AMD EPYC)."]}}